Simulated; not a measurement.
{"formula": "C6H6NO6PZn", "space_group": "P2_1/m", "property": "infrared spectrum", "method": {"name": "r²SCAN+rVV10, from the harmonic vibrations at Γ and the Born charges, with the response to a field in r²SCAN", "program": "dft", "known_error": "In our tests of r²SCAN on 200 measured infrared and Raman lines of 41 crystals, half of the frequencies were within 1.6% and nine in ten within 7%, soft ones worst, but no intensity was compared with a measurement."}, "notes": ["By symmetry, the optical modes are 40Ag + 23Bg, seen in Raman spectra alone; and 22Au + 38Bu, seen in infrared spectra alone.", "Only a few kinds of bond are examined in naming a mode's motion, so it may also stretch others.", "The lines are at their harmonic, transverse frequencies, and a negative one is imaginary. Stability away from Γ wasn't calculated. Intensities are areas, averaged over directions and for a mole of the formula as it's written. A relative one has the largest as 100, and is null where symmetry forbids the line. Brackets give the direction of the field that is absorbed. Only the main shares of the kinetic energy are given.", "The remaining notes are on the crystal's structure and ground state.", "The gap in r²SCAN+rVV10 is typically 20 to 30% too narrow, by our tests."], "caution": "Some of these results are doubtful; see the notes after them.", "structure": {"cell": {"a": 8.007, "b": 6.48, "c": 8.986, "beta": 114.75}, "sites": [["N", "2e", 0.0301, 0.25, 0.2396], ["H", "2e", 0.2091, 0.25, 0.6521], ["H", "2e", 0.4818, 0.25, 0.3302], ["H", "2e", 0.8073, 0.25, 0.7308], ["H", "2e", 0.9073, 0.25, 0.4002], ["H", "4f", 0.479, 0.6334, 0.8977], ["Zn", "2e", 0.7839, 0.25, 0.0281], ["C", "2e", 0.0386, 0.25, 0.3918], ["C", "2e", 0.1853, 0.25, 0.2167], ["C", "2e", 0.204, 0.25, 0.5296], ["C", "2e", 0.357, 0.25, 0.3495], ["C", "2e", 0.3661, 0.25, 0.5071], ["C", "2e", 0.5454, 0.25, 0.6537], ["P", "2e", 0.1629, 0.25, 0.0048], ["O", "2e", 0.5488, 0.25, 0.7916], ["O", "2e", 0.605, 0.25, 0.1455], ["O", "2e", 0.6911, 0.25, 0.6224], ["O", "2e", 0.9548, 0.25, 0.9022], ["O", "4f", 0.2613, 0.0588, 0.9853]], "relaxed_in": "r²SCAN+rVV10", "starting_structure": "a measured one from the Crystallography Open Database"}, "values": {"infrared_active_lines": 60, "strongest_line_cm-1": 2589, "its_intensity_km_per_mol": 4536, "total_intensity_km_per_mol": 12606, "highest_polar_longitudinal_frequency_cm-1": 3566, "lines": [{"frequency_cm-1": -50, "symmetry": "Bg", "relative_intensity": null, "raman_active": true, "kinetic_energy": "O 62%, H 20%"}, {"frequency_cm-1": 15, "symmetry": "Au (∥ b)", "relative_intensity": 0, "raman_active": false, "kinetic_energy": "O 63%, C 24%"}, {"frequency_cm-1": 57, "symmetry": "Bg", "relative_intensity": null, "raman_active": true, "kinetic_energy": "C 43%, O 29%"}, {"frequency_cm-1": 67, "symmetry": "Ag", "relative_intensity": null, "raman_active": true, "kinetic_energy": "C 42%, O 33%", "motion": "shifts C₆H₄O₂N groups"}, {"frequency_cm-1": 78, "symmetry": "Au (∥ b)", "relative_intensity": 0, "raman_active": false, "kinetic_energy": "O 43%, C 36%", "motion": "turns C₆H₄O₂N groups"}, {"frequency_cm-1": 85, "symmetry": "Ag", "relative_intensity": null, "raman_active": true, "kinetic_energy": "O 30%, Zn 30%, C 26%"}, {"frequency_cm-1": 86, "symmetry": "Au (∥ b)", "relative_intensity": 0, "raman_active": false, "kinetic_energy": "C 43%, O 38%"}, {"frequency_cm-1": 99, "symmetry": "Bg", "relative_intensity": null, "raman_active": true, "kinetic_energy": "C 36%, Zn 23%, O 21%"}, {"frequency_cm-1": 107, "symmetry": "Bg", "relative_intensity": null, "raman_active": true, "kinetic_energy": "O 64%, C 24%", "motion": "bends C₆H₄O₂N groups"}, {"frequency_cm-1": 123, "symmetry": "Bu (⊥ b)", "relative_intensity": 0, "raman_active": false, "kinetic_energy": "O 45%, C 27%, Zn 19%"}, {"frequency_cm-1": 126, "symmetry": "Ag", "relative_intensity": null, "raman_active": true, "kinetic_energy": "O 44%, Zn 39%"}, {"frequency_cm-1": 134, "symmetry": "Bg", "relative_intensity": null, "raman_active": true, "kinetic_energy": "O 70%, C 24%"}, {"frequency_cm-1": 160, "symmetry": "Ag", "relative_intensity": null, "raman_active": true, "kinetic_energy": "O 49%, C 19%"}, {"frequency_cm-1": 166, "symmetry": "Au (∥ b)", "relative_intensity": 0, "raman_active": false, "kinetic_energy": "O 57%, C 25%", "motion": "bends C₆H₄O₂N groups"}, {"frequency_cm-1": 169, "symmetry": "Au (∥ b)", "relative_intensity": 0, "raman_active": false, "kinetic_energy": "O 81%"}, {"frequency_cm-1": 170, "symmetry": "Bu (⊥ b)", "relative_intensity": 1, "raman_active": false, "kinetic_energy": "O 48%, Zn 28%"}, {"frequency_cm-1": 177, "symmetry": "Ag", "relative_intensity": null, "raman_active": true, "kinetic_energy": "Zn 47%, O 42%"}, {"frequency_cm-1": 189, "symmetry": "Bg", "relative_intensity": null, "raman_active": true, "kinetic_energy": "O 58%, C 29%", "motion": "turns C₆H₄O₂N groups"}, {"frequency_cm-1": 191, "symmetry": "Bu (⊥ b)", "relative_intensity": 1, "raman_active": false, "kinetic_energy": "Zn 54%, O 26%"}, {"frequency_cm-1": 201, "symmetry": "Ag", "relative_intensity": null, "raman_active": true, "kinetic_energy": "O 42%, Zn 34%, C 15%"}, {"frequency_cm-1": 201, "symmetry": "Bu (⊥ b)", "relative_intensity": 0, "raman_active": false, "kinetic_energy": "O 55%, Zn 25%"}, {"frequency_cm-1": 204, "symmetry": "Au (∥ b)", "relative_intensity": 0, "raman_active": false, "kinetic_energy": "O 48%, Zn 27%, H 19%"}, {"frequency_cm-1": 206, "symmetry": "Bg", "relative_intensity": null, "raman_active": true, "kinetic_energy": "C 38%, O 36%"}, {"frequency_cm-1": 221, "symmetry": "Bu (⊥ b)", "relative_intensity": 4, "raman_active": false, "kinetic_energy": "O 69%"}, {"frequency_cm-1": 224, "symmetry": "Bg", "relative_intensity": null, "raman_active": true, "kinetic_energy": "O 63%, H 25%", "motion": "shifts H₂O groups"}, {"frequency_cm-1": 227, "symmetry": "Ag", "relative_intensity": null, "raman_active": true, "kinetic_energy": "O 66%"}, {"frequency_cm-1": 236, "symmetry": "Au (∥ b)", "relative_intensity": 0, "raman_active": false, "kinetic_energy": "O 37%, C 35%, N 20%", "motion": "bends C₆H₄O₂N groups"}, {"frequency_cm-1": 247, "symmetry": "Bg", "relative_intensity": null, "raman_active": true, "kinetic_energy": "H 37%, Zn 23%, O 22%"}, {"frequency_cm-1": 255, "symmetry": "Au (∥ b)", "relative_intensity": 0, "raman_active": false, "kinetic_energy": "O 45%, H 30%"}, {"frequency_cm-1": 276, "symmetry": "Bg", "relative_intensity": null, "raman_active": true, "kinetic_energy": "O 52%, C 23%, N 16%"}, {"frequency_cm-1": 295, "symmetry": "Au (∥ b)", "relative_intensity": 0, "raman_active": false, "kinetic_energy": "O 45%, C 24%, H 16%"}, {"frequency_cm-1": 296, "symmetry": "Ag", "relative_intensity": null, "raman_active": true, "kinetic_energy": "O 55%, C 33%"}, {"frequency_cm-1": 310, "symmetry": "Bu (⊥ b)", "relative_intensity": 0, "raman_active": false, "kinetic_energy": "O 56%, C 33%"}, {"frequency_cm-1": 348, "symmetry": "Ag", "relative_intensity": null, "raman_active": true, "kinetic_energy": "O 81%", "motion": "shifts H₂O groups"}, {"frequency_cm-1": 349, "symmetry": "Bu (⊥ b)", "relative_intensity": 1, "raman_active": false, "kinetic_energy": "O 66%", "motion": "shifts H₂O groups"}, {"frequency_cm-1": 357, "symmetry": "Bg", "relative_intensity": null, "raman_active": true, "kinetic_energy": "O 54%, H 19%"}, {"frequency_cm-1": 357, "symmetry": "Bu (⊥ b)", "relative_intensity": 1, "raman_active": false, "kinetic_energy": "O 51%, C 26%"}, {"frequency_cm-1": 373, "symmetry": "Ag", "relative_intensity": null, "raman_active": true, "kinetic_energy": "O 51%, C 26%"}, {"frequency_cm-1": 389, "symmetry": "Ag", "relative_intensity": null, "raman_active": true, "kinetic_energy": "O 64%, C 18%"}, {"frequency_cm-1": 390, "symmetry": "Au (∥ b)", "relative_intensity": 6, "raman_active": false, "kinetic_energy": "O 47%, H 41%"}, {"frequency_cm-1": 393, "symmetry": "Bu (⊥ b)", "relative_intensity": 0, "raman_active": false, "kinetic_energy": "O 75%"}, {"frequency_cm-1": 427, "symmetry": "Bg", "relative_intensity": null, "raman_active": true, "kinetic_energy": "C 45%, O 23%, H 18%", "motion": "bends C₆H₄O₂N groups"}, {"frequency_cm-1": 429, "symmetry": "Au (∥ b)", "relative_intensity": 0, "raman_active": false, "kinetic_energy": "O 56%, C 20%", "motion": "bends PO₃ groups"}, {"frequency_cm-1": 437, "symmetry": "Ag", "relative_intensity": null, "raman_active": true, "kinetic_energy": "O 42%, C 36%, N 16%", "motion": "bends C₆H₄O₂N groups"}, {"frequency_cm-1": 437, "symmetry": "Bu (⊥ b)", "relative_intensity": 1, "raman_active": false, "kinetic_energy": "O 41%, C 36%, N 16%", "motion": "bends C₆H₄O₂N groups"}, {"frequency_cm-1": 449, "symmetry": "Au (∥ b)", "relative_intensity": 0, "raman_active": false, "kinetic_energy": "C 44%, N 24%", "motion": "bends C₆H₄O₂N groups"}, {"frequency_cm-1": 469, "symmetry": "Bg", "relative_intensity": null, "raman_active": true, "kinetic_energy": "O 47%, C 25%"}, {"frequency_cm-1": 530, "symmetry": "Ag", "relative_intensity": null, "raman_active": true, "kinetic_energy": "O 69%, C 16%", "motion": "bends PO₃ groups"}, {"frequency_cm-1": 540, "symmetry": "Bu (⊥ b)", "relative_intensity": 4, "raman_active": false, "kinetic_energy": "O 72%", "motion": "bends PO₃ groups"}, {"frequency_cm-1": 550, "symmetry": "Au (∥ b)", "relative_intensity": 0, "raman_active": false, "kinetic_energy": "C 70%", "motion": "bends C₆H₄O₂N groups"}, {"frequency_cm-1": 553, "symmetry": "Bg", "relative_intensity": null, "raman_active": true, "kinetic_energy": "C 66%, O 17%", "motion": "bends C₆H₄O₂N groups"}, {"frequency_cm-1": 572, "symmetry": "Bu (⊥ b)", "relative_intensity": 0, "raman_active": false, "kinetic_energy": "O 49%, C 26%", "motion": "bends C₆H₄O₂N groups"}, {"frequency_cm-1": 573, "symmetry": "Ag", "relative_intensity": null, "raman_active": true, "kinetic_energy": "O 37%, P 33%, C 23%"}, {"frequency_cm-1": 592, "symmetry": "Bu (⊥ b)", "relative_intensity": 7, "raman_active": false, "kinetic_energy": "O 45%, P 43%", "motion": "bends PO₃ groups"}, {"frequency_cm-1": 599, "symmetry": "Ag", "relative_intensity": null, "raman_active": true, "kinetic_energy": "O 61%, P 23%", "motion": "bends PO₃ groups"}, {"frequency_cm-1": 692, "symmetry": "Ag", "relative_intensity": null, "raman_active": true, "kinetic_energy": "C 55%, O 28%", "motion": "bends C₆H₄O₂N groups"}, {"frequency_cm-1": 692, "symmetry": "Bu (⊥ b)", "relative_intensity": 1, "raman_active": false, "kinetic_energy": "C 55%, O 27%", "motion": "bends C₆H₄O₂N groups"}, {"frequency_cm-1": 740, "symmetry": "Au (∥ b)", "relative_intensity": 0, "raman_active": false, "kinetic_energy": "H 81%", "motion": "turns H₂O groups"}, {"frequency_cm-1": 745, "symmetry": "Ag", "relative_intensity": null, "raman_active": true, "kinetic_energy": "C 60%, O 24%", "motion": "bends C₆H₄O₂N groups"}, {"frequency_cm-1": 748, "symmetry": "Bu (⊥ b)", "relative_intensity": 0, "raman_active": false, "kinetic_energy": "C 59%, O 25%", "motion": "bends C₆H₄O₂N groups"}, {"frequency_cm-1": 753, "symmetry": "Bg", "relative_intensity": null, "raman_active": true, "kinetic_energy": "C 75%", "motion": "bends C₆H₄O₂N groups"}, {"frequency_cm-1": 757, "symmetry": "Au (∥ b)", "relative_intensity": 1, "raman_active": false, "kinetic_energy": "C 69%, H 18%", "motion": "bends C₆H₄O₂N groups"}, {"frequency_cm-1": 777, "symmetry": "Bg", "relative_intensity": null, "raman_active": true, "kinetic_energy": "H 54%, C 37%", "motion": "bends C₆H₄O₂N groups"}, {"frequency_cm-1": 782, "symmetry": "Au (∥ b)", "relative_intensity": 0, "raman_active": false, "kinetic_energy": "C 55%, H 31%", "motion": "bends C₆H₄O₂N groups"}, {"frequency_cm-1": 805, "symmetry": "Bg", "relative_intensity": null, "raman_active": true, "kinetic_energy": "H 69%, C 26%", "motion": "turns H₂O groups"}, {"frequency_cm-1": 824, "symmetry": "Bu (⊥ b)", "relative_intensity": 13, "raman_active": false, "kinetic_energy": "H 90%", "motion": "turns H₂O groups"}, {"frequency_cm-1": 857, "symmetry": "Ag", "relative_intensity": null, "raman_active": true, "kinetic_energy": "H 88%", "motion": "turns H₂O groups"}, {"frequency_cm-1": 874, "symmetry": "Bu (⊥ b)", "relative_intensity": 0, "raman_active": false, "kinetic_energy": "C 55%, O 28%", "motion": "stretches C–C"}, {"frequency_cm-1": 876, "symmetry": "Ag", "relative_intensity": null, "raman_active": true, "kinetic_energy": "C 52%, O 27%"}, {"frequency_cm-1": 892, "symmetry": "Au (∥ b)", "relative_intensity": 0, "raman_active": false, "kinetic_energy": "H 63%, C 36%", "motion": "bends C₆H₄O₂N groups"}, {"frequency_cm-1": 900, "symmetry": "Bg", "relative_intensity": null, "raman_active": true, "kinetic_energy": "H 64%, C 35%", "motion": "bends C₆H₄O₂N groups"}, {"frequency_cm-1": 968, "symmetry": "Bg", "relative_intensity": null, "raman_active": true, "kinetic_energy": "H 72%, C 28%", "motion": "bends C₆H₄O₂N groups"}, {"frequency_cm-1": 970, "symmetry": "Au (∥ b)", "relative_intensity": 0, "raman_active": false, "kinetic_energy": "H 71%, C 29%", "motion": "bends C₆H₄O₂N groups"}, {"frequency_cm-1": 990, "symmetry": "Ag", "relative_intensity": null, "raman_active": true, "kinetic_energy": "O 82%", "motion": "stretches P–O"}, {"frequency_cm-1": 992, "symmetry": "Bu (⊥ b)", "relative_intensity": 14, "raman_active": false, "kinetic_energy": "O 83%", "motion": "stretches P–O symmetrically"}, {"frequency_cm-1": 1010, "symmetry": "Bg", "relative_intensity": null, "raman_active": true, "kinetic_energy": "H 72%, C 28%", "motion": "bends C₆H₄O₂N groups"}, {"frequency_cm-1": 1016, "symmetry": "Au (∥ b)", "relative_intensity": 0, "raman_active": false, "kinetic_energy": "H 72%, C 28%", "motion": "bends C₆H₄O₂N groups"}, {"frequency_cm-1": 1023, "symmetry": "Bg", "relative_intensity": null, "raman_active": true, "kinetic_energy": "H 94%", "motion": "bends C₆H₄O₂N groups"}, {"frequency_cm-1": 1024, "symmetry": "Au (∥ b)", "relative_intensity": 5, "raman_active": false, "kinetic_energy": "H 94%", "motion": "bends C₆H₄O₂N groups"}, {"frequency_cm-1": 1036, "symmetry": "Ag", "relative_intensity": null, "raman_active": true, "kinetic_energy": "C 53%, N 41%"}, {"frequency_cm-1": 1036, "symmetry": "Bu (⊥ b)", "relative_intensity": 0, "raman_active": false, "kinetic_energy": "C 52%, N 41%"}, {"frequency_cm-1": 1092, "symmetry": "Ag", "relative_intensity": null, "raman_active": true, "kinetic_energy": "O 55%, P 36%", "motion": "stretches P–O antisymmetrically"}, {"frequency_cm-1": 1111, "symmetry": "Bu (⊥ b)", "relative_intensity": 17, "raman_active": false, "kinetic_energy": "O 30%, H 30%, P 19%"}, {"frequency_cm-1": 1118, "symmetry": "Ag", "relative_intensity": null, "raman_active": true, "kinetic_energy": "H 58%, C 30%", "motion": "bends C₆H₄O₂N groups"}, {"frequency_cm-1": 1120, "symmetry": "Bg", "relative_intensity": null, "raman_active": true, "kinetic_energy": "O 58%, P 41%", "motion": "stretches P–O antisymmetrically"}, {"frequency_cm-1": 1122, "symmetry": "Au (∥ b)", "relative_intensity": 16, "raman_active": false, "kinetic_energy": "O 57%, P 41%", "motion": "stretches P–O antisymmetrically"}, {"frequency_cm-1": 1123, "symmetry": "Bu (⊥ b)", "relative_intensity": 9, "raman_active": false, "kinetic_energy": "H 31%, O 28%, P 21%"}, {"frequency_cm-1": 1148, "symmetry": "Bu (⊥ b)", "relative_intensity": 0, "raman_active": false, "kinetic_energy": "H 48%, C 39%"}, {"frequency_cm-1": 1148, "symmetry": "Ag", "relative_intensity": null, "raman_active": true, "kinetic_energy": "H 44%, C 40%"}, {"frequency_cm-1": 1200, "symmetry": "Ag", "relative_intensity": null, "raman_active": true, "kinetic_energy": "C 65%, H 21%"}, {"frequency_cm-1": 1202, "symmetry": "Bu (⊥ b)", "relative_intensity": 0, "raman_active": false, "kinetic_energy": "C 69%, H 19%"}, {"frequency_cm-1": 1297, "symmetry": "Ag", "relative_intensity": null, "raman_active": true, "kinetic_energy": "H 63%, C 26%", "motion": "bends C₆H₄O₂N groups"}, {"frequency_cm-1": 1298, "symmetry": "Bu (⊥ b)", "relative_intensity": 1, "raman_active": false, "kinetic_energy": "H 62%, C 33%", "motion": "bends C₆H₄O₂N groups"}, {"frequency_cm-1": 1307, "symmetry": "Bu (⊥ b)", "relative_intensity": 0, "raman_active": false, "kinetic_energy": "C 60%, N 35%", "motion": "stretches C–N antisymmetrically"}, {"frequency_cm-1": 1309, "symmetry": "Ag", "relative_intensity": null, "raman_active": true, "kinetic_energy": "C 67%, N 31%", "motion": "stretches C–N antisymmetrically"}, {"frequency_cm-1": 1341, "symmetry": "Ag", "relative_intensity": null, "raman_active": true, "kinetic_energy": "C 55%, H 25%, O 20%"}, {"frequency_cm-1": 1349, "symmetry": "Bu (⊥ b)", "relative_intensity": 10, "raman_active": false, "kinetic_energy": "C 52%, H 25%, O 22%"}, {"frequency_cm-1": 1401, "symmetry": "Bu (⊥ b)", "relative_intensity": 1, "raman_active": false, "kinetic_energy": "C 67%, H 28%", "motion": "stretches C–C"}, {"frequency_cm-1": 1402, "symmetry": "Ag", "relative_intensity": null, "raman_active": true, "kinetic_energy": "C 68%, H 28%", "motion": "stretches C–C"}, {"frequency_cm-1": 1488, "symmetry": "Ag", "relative_intensity": null, "raman_active": true, "kinetic_energy": "H 59%, C 32%", "motion": "bends C₆H₄O₂N groups"}, {"frequency_cm-1": 1491, "symmetry": "Bu (⊥ b)", "relative_intensity": 0, "raman_active": false, "kinetic_energy": "H 57%, C 34%", "motion": "bends C₆H₄O₂N groups"}, {"frequency_cm-1": 1505, "symmetry": "Ag", "relative_intensity": null, "raman_active": true, "kinetic_energy": "C 46%, H 45%"}, {"frequency_cm-1": 1505, "symmetry": "Bu (⊥ b)", "relative_intensity": 2, "raman_active": false, "kinetic_energy": "C 46%, H 44%"}, {"frequency_cm-1": 1585, "symmetry": "Bu (⊥ b)", "relative_intensity": 2, "raman_active": false, "kinetic_energy": "C 81%", "motion": "stretches C–C antisymmetrically"}, {"frequency_cm-1": 1585, "symmetry": "Ag", "relative_intensity": null, "raman_active": true, "kinetic_energy": "C 80%", "motion": "stretches C–C antisymmetrically"}, {"frequency_cm-1": 1616, "symmetry": "Ag", "relative_intensity": null, "raman_active": true, "kinetic_energy": "H 83%", "motion": "bends H₂O groups"}, {"frequency_cm-1": 1630, "symmetry": "Bu (⊥ b)", "relative_intensity": 0, "raman_active": false, "kinetic_energy": "C 85%", "motion": "stretches C–C antisymmetrically"}, {"frequency_cm-1": 1630, "symmetry": "Ag", "relative_intensity": null, "raman_active": true, "kinetic_energy": "C 78%, H 18%", "motion": "stretches C–C antisymmetrically"}, {"frequency_cm-1": 1646, "symmetry": "Bu (⊥ b)", "relative_intensity": 11, "raman_active": false, "kinetic_energy": "H 89%", "motion": "bends H₂O groups"}, {"frequency_cm-1": 1694, "symmetry": "Bu (⊥ b)", "relative_intensity": 11, "raman_active": false, "kinetic_energy": "C 62%, O 27%", "motion": "stretches C–O"}, {"frequency_cm-1": 1700, "symmetry": "Ag", "relative_intensity": null, "raman_active": true, "kinetic_energy": "C 63%, O 27%", "motion": "stretches C–O"}, {"frequency_cm-1": 2589, "symmetry": "Bu (⊥ b)", "relative_intensity": 100, "raman_active": false, "kinetic_energy": "H 92%", "motion": "stretches O–H"}, {"frequency_cm-1": 2605, "symmetry": "Ag", "relative_intensity": null, "raman_active": true, "kinetic_energy": "H 92%", "motion": "stretches O–H"}, {"frequency_cm-1": 3162, "symmetry": "Bu (⊥ b)", "relative_intensity": 0, "raman_active": false, "kinetic_energy": "H 92%", "motion": "stretches C–H"}, {"frequency_cm-1": 3162, "symmetry": "Ag", "relative_intensity": null, "raman_active": true, "kinetic_energy": "H 92%", "motion": "stretches C–H"}, {"frequency_cm-1": 3178, "symmetry": "Bu (⊥ b)", "relative_intensity": 0, "raman_active": false, "kinetic_energy": "H 91%", "motion": "stretches C–H"}, {"frequency_cm-1": 3179, "symmetry": "Ag", "relative_intensity": null, "raman_active": true, "kinetic_energy": "H 91%", "motion": "stretches C–H"}, {"frequency_cm-1": 3180, "symmetry": "Bu (⊥ b)", "relative_intensity": 1, "raman_active": false, "kinetic_energy": "H 92%", "motion": "stretches C–H"}, {"frequency_cm-1": 3180, "symmetry": "Ag", "relative_intensity": null, "raman_active": true, "kinetic_energy": "H 92%", "motion": "stretches C–H"}, {"frequency_cm-1": 3550, "symmetry": "Ag", "relative_intensity": null, "raman_active": true, "kinetic_energy": "H 96%", "motion": "stretches O–H symmetrically"}, {"frequency_cm-1": 3557, "symmetry": "Bu (⊥ b)", "relative_intensity": 16, "raman_active": false, "kinetic_energy": "H 96%", "motion": "stretches O–H symmetrically"}, {"frequency_cm-1": 3559, "symmetry": "Au (∥ b)", "relative_intensity": 8, "raman_active": false, "kinetic_energy": "H 93%", "motion": "stretches O–H antisymmetrically"}, {"frequency_cm-1": 3571, "symmetry": "Bg", "relative_intensity": null, "raman_active": true, "kinetic_energy": "H 93%", "motion": "stretches O–H antisymmetrically"}]}, "ground_state": {"method": "r²SCAN+rVV10", "program": "dft", "energy_above_hull_meV_per_atom": 183, "magnetic_order": "none"}, "notes_on_the_results": {"notes": ["The Born charges, as means over directions and each element's atoms, are −0.59 for N, 0.42 for H, 2.47 for Zn, 0.22 for C, 3.11 for P and −1.48 for O. A line's dipole needn't follow from the mean Born charges, since their principal values run from −1.00 to −0.37 for N, from 0.02 to 2.19 for H, from −0.71 to 2.65 for C and from −3.08 to −0.53 for O.", "The polar mode at 15 cm⁻¹ is so soft that a small error in the forces would move it far.", "The lowest vibration at Γ, at 50i cm⁻¹, is too near zero to tell whether the crystal would distort.", "A proton lies in a short hydrogen bond, which harmonic vibrations describe poorly."]}, "run_times": {"this_property": ["r²SCAN+rVV10 finite-difference Γ-point phonons with their ground state (42 atoms, 36 k-points): 9.9 min on 16 vCPUs (Intel Xeon).", "r²SCAN DFPT permittivity and Born charges with their ground state (42 atoms, 36 k-points, further k-points of its own for the field's response): 26 s on 16 vCPUs (AMD EPYC).", "Together these used 2.8 vCPU-hours."]}}